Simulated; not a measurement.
{"formula": "C2H8AgAsF6N2", "space_group": "Pnma", "property": "relaxed structure and formation energy", "method": {"name": "r²SCAN+rVV10", "program": "dft", "known_error": "On molecular and organic crystals with hydrogen in our tests, none with a Hubbard U, it put 14 formation energies 0.1 eV per atom below their measured enthalpies, and made volumes 5% too small, on average. Its competing phases and elements may have used any of our builds. Put on one zero, their energies agreed within 0.13 meV per atom in nine of ten, but about one magnetic run in fifty ended in another state."}, "notes": ["The hull is built from a list of measured and predicted phases of these elements, in the same method. Most of those were relaxed by a learned potential and then loosely by DFT, which in a few left the potential's cell as it was.", "In our tests the cohesive energies of 22 transition metals missed by 0.4 eV per atom on average, and a compound carries its elements' errors in proportion.", "The formation energy leaves out zero-point energy, which matters with so much hydrogen, and in our tests those of compounds rich in N–H bonds lay 0.06 to 0.19 eV per atom below their measured enthalpies.", "An organic compound can lie far above the hull and still keep, since its bonds change only over high barriers.", "The groups are judged by their atoms' distances, and leave out bonds to metals.", "A label such as H1 counts that element's sites, in the structure's order.", "Our list of phases has no other structure of this formula, so none was compared.", "r²SCAN+rVV10 puts Cu's and Ag's filled d levels too high, so such a compound's gap is typically 0.6 to 1.1 eV too narrow, and can close."], "structure": {"cell": {"a": 9.946, "b": 10.527, "c": 7.768}, "sites": [["Ag", "4c", 0.16, 0.25, 0.0952], ["C", "8d", 0.0717, 0.5212, 0.9843], ["As", "4c", 0.0214, 0.25, 0.5477], ["N", "8d", 0.164, 0.0469, 0.1005], ["H", "8d", 0.0796, 0.6242, 0.0034], ["H", "8d", 0.1004, 0.5001, 0.8515], ["H", "8d", 0.1447, 0.019, 0.2234], ["H", "8d", 0.2595, 0.0189, 0.0739], ["F", "4c", 0.1012, 0.25, 0.7465], ["F", "4c", 0.4422, 0.25, 0.1524], ["F", "8d", 0.089, 0.6329, 0.3809], ["F", "8d", 0.1318, 0.1331, 0.4749]], "relaxed_in": "r²SCAN+rVV10", "before_relaxation": {"source": "a measured one from the Crystallography Open Database", "space_group": "Pnma", "cell": {"a": 10.098, "b": 10.477, "c": 8.22}, "sites": [["Ag", "4c", 0.158, 0.25, 0.0952], ["C", "8d", 0.0705, 0.5238, 0.9926], ["As", "4c", 0.0298, 0.25, 0.5526], ["N", "8d", 0.1579, 0.0441, 0.1025], ["H", "8d", 0.0717, 0.6131, 0.0186], ["H", "8d", 0.101, 0.514, 0.8827], ["H", "8d", 0.138, 0.0204, 0.2049], ["H", "8d", 0.2411, 0.0177, 0.0824], ["F", "4c", 0.1069, 0.25, 0.7323], ["F", "4c", 0.4486, 0.25, 0.1285], ["F", "8d", 0.0808, 0.6436, 0.3826], ["F", "8d", 0.1357, 0.1443, 0.4783]]}}, "values": {"formation_energy_eV_per_atom": -1.04, "energy_above_hull_meV_per_atom": 149, "cohesive_energy_eV_per_atom": 3.8, "band_gap_eV": 2.97, "gap_is_direct": true, "least_direct_gap_eV": 2.97, "density_g_per_cm3": 2.91, "volume_Å3_per_atom": 10.17, "magnetic_order": "none", "covalent_groups_of_non_metals_per_formula_unit": {"C2H8N2": 1, "AsF6": 1}, "dimensions_of_bonding": 1, "is_polar": false, "nearest_neighbours_Å": {"N–H": 1.02, "C–H": 1.09, "As–F": 1.74, "Ag–N": 2.14}, "neighbours": {"Ag": "2 N at 2.14 Å (177° apart) and 3 F (1 at 2.77, 1 at 2.84 and 1 at 2.92 Å) [4 more F at 3.21 to 3.24 Å]", "C": "2 H at 1.09 and 1.10 Å (108° apart), 1 N at 1.47 Å and 1 C at 1.51 Å (N–C–C 110°)", "As": "6 F at 1.74 Å [AsF₆ octahedron]", "N": "2 H at 1.02 Å (106° apart), 1 C at 1.47 Å and 1 Ag at 2.14 Å (C–N–Ag 118°)", "H1 and H2": "1 C at 1.09 to 1.10 Å", "H3 and H4": "1 N at 1.02 Å, facing 1 F at 2.08 to 2.09 Å (N–H···F 142 to 145°)", "F1": "1 As at 1.74 Å and 1 Ag at 2.77 Å (As–F–Ag 165°)", "F2": "1 As at 1.74 Å and 2 Ag at 2.84 and 2.92 Å", "F3 and F4": "1 As at 1.74 Å"}, "shortest_distances_of_other_pairs_Å": {"Ag–C": 3.11}, "lowest_mixture_of_other_formulas": [{"formula": "NH4HF2", "space_group": "Pmna", "share_of_atoms": 0.533, "formation_energy_eV_per_atom": -1.183, "structure_is_from": "the Materials Project"}, {"formula": "AsF3", "space_group": "Pna2_1", "share_of_atoms": 0.167, "formation_energy_eV_per_atom": -2.296, "structure_is_from": "the Materials Project"}, {"formula": "N2H8AsF5", "space_group": "C2/c", "share_of_atoms": 0.133, "formation_energy_eV_per_atom": -1.308, "structure_is_by_analogy": true}, {"formula": "C", "share_of_atoms": 0.1}, {"formula": "Ag", "share_of_atoms": 0.05}, {"formula": "N2", "space_group": "P4_2/mnm", "share_of_atoms": 0.017, "formation_energy_eV_per_atom": -0.047, "structure_is_from": "the Materials Project"}], "energy_above_that_mixture_meV_per_atom": 149}, "measured": ["Measured at an unlisted temperature: a = 10.098 Å, b = 10.477 Å and c = 8.220 Å (Zhu et al., Acta Crystallographica E, 2003; COD 2202582). The relaxed volume is 6.5% smaller. In the measured cell, the relaxed fractional coordinates put every atom but H within 0.21 Å of its measured place, and every H within 0.30 Å. A measured place of H is often rough, above all where it was found with X-rays, which hardly see H and put it too near the atom that it is bonded to. One As atom's 6 nearest F in the measured crystal lie at a mean of 1.67 Å, and in the relaxed one the same atoms lie at a mean of 1.74 Å. Either the calculation or the measurement may be at fault, since published coordinates are often much less sure than the cell.", "Measured: volume 10.87 Å³/atom (293 K, diffraction)."], "notes_on_the_results": {"notes": ["DFT reaches this structure both by itself and after a learned potential has taken the relaxation's first steps. No distortion of lower symmetry was looked for, except any that an order of spins or orbitals brings, so the crystal may be unstable against one.", "Its volume ends 6% smaller than in the measured structure from which it began. The calculation leaves out thermal and zero-point expansion.", "Through its 2 N and 3 F, Ag shares corners with 2 Ag (Ag–F–Ag 147°) and 3 As. Through its 6 F, As shares corners with 3 Ag. That count leaves out C.", "The strongest bonds, judged by their lengths, form chains and separate AsF₆ groups, and the shortest contact between those is H–F at 2.08 Å. Between atoms other than H it is Ag–F at 2.77 Å.", "The formation energy is relative to fcc Ag, graphite, grey As, N₂ molecules, H₂ molecules and F₂ molecules.", "The relaxed crystal is itself among the listed phases, and the Materials Project or the COD lists a sample in its space group.", "No moments survive from a start with parallel spins.", "The band gap is direct, at Γ."]}, "run_times": {"relaxation_and_ground_state": ["The learned potential PET-MAD, first guess at the structure, which DFT may not use (80 atoms): 22 s on 4 vCPUs (AMD EPYC).", "r²SCAN+rVV10 single point, 2 runs (80 atoms, 3×3×3 k-mesh, spin-polarised): 19 to 26 s each on 16 vCPUs (AMD EPYC).", "r²SCAN+rVV10 relaxation, 4 runs (80 atoms): from 16 s (54 k-points, 2 steps) to 33 s (3×3×3 k-mesh, 10 steps) on 16 vCPUs (AMD EPYC), summing to 92 s.", "r²SCAN+rVV10 single point with band energies, 2 runs (80 atoms, 3×3×3 k-mesh): 15 s (bands at 4 k-points) and 33 s (bands at 47 k-points) on 16 vCPUs (AMD EPYC).", "Together these used 51 vCPU-minutes."]}}